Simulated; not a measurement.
{"material": "amorphous C₃₉B₃₀H₂₀N₁₁ at 2.471 g/cm³", "family": "covalent amorphous films", "design": {"base": "C", "second": "H", "second_percent": 20, "third": "N", "third_percent": 11, "fourth": "B", "fourth_percent": 30, "packing": 87}, "nominal_atomic_percent": {"B": 30.0, "C": 39.0, "H": 20.0, "N": 11.0}, "method": "One cell of this glass, which learned potentials quenched from the melt and DFT then relaxed. One cell's values scatter about the glass's. Springs hindered gas molecules from forming while it was hot, and where there is Si they also hinder any O from bonding to C or H. The density is an input. So fast a quench leaves far more dangling bonds than a real film has, and the composition may really crystallise or unmix. VASP then calculated the cells in r²SCAN+rVV10 at one k-point, without spin. A cell counts as relaxed if no force is over 0.15 eV/Å. A learned potential proposes how the ions follow a strain or a field, and directions in which it slides are pinned. That can leave one cell's modulus a fifth too high. The moduli are Voigt's averages, an upper bound. Neighbours are counted within 0.4 Å of the sum of their covalent radii but not across four-membered rings, and their means are over the atoms other than hydrogen. The mean bond length averages each kind of bond's median, and leaves out bonds to hydrogen. The formation energy is from the elements' crystals and molecules, whose runs had their own cutoff and k-meshes, with no correction. The electrons' responses are plain r²SCAN's. The spectrum is of independent electrons on a finer mesh, with the empty bands raised by HSE06's shift. The index is at 633 nm, from ε∞ in a finite field, with that spectrum's dispersion. A defect's absorption can pull a cell's index below √ε∞.", "check_against_measurements": {"summary": "Against measurements on deposited films, at their measured densities, this method's mean error, and its root-mean-square error in a change, were: Young's modulus 15% high and 31% (9 cases, and 4 with no value); index 31% high and 76% (10 cases, and 7 with no value); dielectric constant κ 4% low and 23% (13 cases, and 1 with no value). Over amorphous materials of all sorts, they were 1% high and 2% for 50 bond lengths, and 1% high and 13% for 53 coordination numbers. The index did no better than predicting no change. No formation energy or thermal conductivity was compared.", "properties": {"Young's modulus": {"bar": "missed, with an error in a change of 31%, against a bar of 22% and 143% for predicting no change", "least_change_taken_as_resolved": "37%"}, "dielectric constant κ": {"bar": "missed, with an error in a change of 23%, against a bar of 15% and 40% for predicting no change", "least_change_taken_as_resolved": "27%"}, "mean bond length": {"bar": "missed, with an error in a change of 2.7% among films, against a bar of 2% and 22% for predicting no change", "least_change_taken_as_resolved": "4%"}, "mean coordination number": {"bar": "missed, with an error in a change of 13% (15% among films), against a bar of 10% and 69% for predicting no change", "least_change_taken_as_resolved": "17%"}}, "failed": {"refractive index": "an error in a change of 76%, against a bar of 3.5% and 18% for predicting no change"}}, "atoms_in_the_cell": {"B": 35, "C": 45, "H": 23, "N": 12}, "density_g_per_cm3": 2.471, "youngs_modulus_gpa": 295.727, "mean_coordination": 3.63, "mean_bond_length_angstrom": 1.552, "formation_energy_ev_per_atom": 0.064, "pressure_gpa": 10.35, "bulk_modulus_gpa": 211.282, "shear_modulus_gpa": 116.73, "hse06_gap_between_levels_at_gamma_ev": 0.598, "failures": ["It gave no response to a field. Its ε∞ was very uneven or far too large, as a level in the gap can make it, and is left out."], "structure_from_the_learned_potential": {"cubic_cell_side_angstrom": 9.069, "positions_angstrom": {"B": [[0.259, 3.58, 5.381], [7.514, 4.957, 3.905], [8.752, 8.247, 8.505], [6.064, 6.269, 5.169], [1.858, 7.151, 0.503], [2.748, 8.257, 2.658], [0.082, 5.898, 5.11], [6.627, 6.753, 7.643], [4.407, 6.406, 3.376], [1.389, 0.494, 4.774], [4.63, 7.291, 8.906], [4.94, 2.638, 6.367], [3.957, 2.426, 8.688], [6.136, 8.067, 0.499], [4.984, 4.78, 7.96], [9.011, 2.458, 1.548], [8.194, 5.416, 1.324], [7.124, 4.381, 6.603], [6.303, 2.25, 2.551], [0.673, 4.525, 2.953], [2.056, 6.286, 3.585], [2.721, 8.684, 7.406], [3.766, 2.64, 4.002], [5.69, 4.766, 2.113], [2.96, 3.304, 0.744], [0.913, 0.196, 1.247], [3.151, 5.409, 8.168], [7.854, 2.0, 7.176], [8.214, 4.038, 0.297], [5.762, 3.725, 4.666], [3.213, 4.363, 2.566], [4.846, 2.261, 1.8], [6.411, 6.868, 2.782], [2.881, 1.385, 0.57], [8.21, 0.263, 3.814]], "C": [[1.764, 1.508, 5.874], [6.843, 3.209, 0.406], [3.507, 2.324, 7.226], [1.586, 2.862, 5.845], [3.927, 1.115, 4.069], [0.275, 2.982, 0.07], [0.737, 6.972, 7.224], [5.918, 3.582, 7.283], [3.434, 4.522, 5.887], [0.899, 1.406, 2.25], [1.642, 7.873, 6.581], [2.442, 1.585, 2.164], [0.906, 6.988, 4.399], [8.512, 5.851, 8.911], [7.91, 5.625, 7.537], [0.564, 6.86, 8.68], [8.867, 6.156, 6.575], [3.979, 5.532, 6.89], [4.431, 6.953, 6.521], [9.003, 1.76, 8.318], [6.585, 2.557, 8.164], [0.525, 0.484, 8.741], [4.361, 3.862, 0.13], [2.013, 4.374, 7.887], [2.651, 1.145, 6.985], [7.68, 9.065, 5.284], [1.587, 3.782, 0.118], [6.428, 8.209, 1.994], [4.917, 0.586, 4.883], [3.09, 0.565, 3.066], [3.339, 2.824, 2.394], [5.686, 1.34, 5.822], [8.958, 4.578, 4.236], [2.587, 3.514, 6.768], [6.638, 4.9, 5.144], [7.029, 1.068, 6.099], [0.41, 1.131, 3.66], [5.539, 3.675, 1.05], [7.186, 8.141, 8.377], [7.831, 8.559, 2.467], [4.156, 8.021, 7.573], [7.054, 5.498, 2.438], [2.063, 0.64, 8.475], [1.443, 8.086, 5.226], [4.314, 3.551, 5.084]], "H": [[5.196, 8.629, 4.693], [1.291, 4.651, 0.692], [3.446, 5.976, 1.1], [0.312, 7.389, 3.578], [8.55, 8.745, 5.854], [6.152, 5.818, 0.375], [6.008, 1.652, 8.285], [5.665, 8.825, 2.472], [7.358, 1.288, 1.046], [6.856, 8.949, 7.71], [1.197, 4.916, 7.428], [7.537, 2.866, 4.046], [8.327, 9.067, 1.627], [0.384, 3.486, 2.331], [2.712, 5.027, 5.238], [3.957, 7.254, 5.586], [0.195, 5.569, 1.966], [0.227, 2.1, 4.139], [4.861, 0.474, 0.372], [7.006, 8.223, 5.301], [4.852, 8.813, 7.322], [8.907, 3.642, 7.268], [8.397, 7.622, 2.433]], "N": [[8.333, 3.374, 6.469], [1.75, 8.101, 1.57], [5.89, 6.963, 6.369], [4.441, 5.135, 2.705], [6.556, 2.804, 3.806], [3.191, 7.097, 3.359], [2.015, 4.999, 2.981], [7.448, 2.197, 1.509], [5.622, 6.06, 8.611], [4.409, 1.359, 0.607], [5.602, 6.929, 3.953], [3.192, 6.465, 0.241]]}}, "structure_relaxed_by_dft": {"cubic_cell_side_angstrom": 9.069, "positions_angstrom": {"B": [[0.203, 3.557, 5.419], [7.482, 4.937, 3.956], [8.698, 8.238, 8.574], [5.988, 6.258, 5.202], [1.801, 7.163, 0.518], [2.692, 8.28, 2.696], [0.088, 5.849, 5.154], [6.604, 6.817, 7.638], [4.373, 6.418, 3.332], [1.54, 0.467, 4.569], [4.595, 7.388, 8.912], [4.964, 2.597, 6.389], [3.931, 2.423, 8.668], [6.08, 8.088, 0.55], [4.903, 4.997, 7.97], [9.041, 2.461, 1.534], [8.159, 5.563, 1.383], [7.065, 4.415, 6.681], [6.333, 2.201, 2.553], [0.696, 4.442, 3.045], [2.031, 6.251, 3.578], [2.657, 8.758, 7.385], [3.852, 2.641, 3.989], [5.692, 4.769, 2.056], [2.738, 2.948, 0.871], [0.91, 0.216, 1.258], [3.022, 5.522, 8.103], [7.89, 2.006, 7.187], [8.284, 4.129, 0.158], [5.775, 3.688, 4.654], [3.242, 4.357, 2.609], [4.921, 2.299, 1.724], [6.392, 6.861, 2.822], [2.938, 1.275, 0.574], [8.236, 0.257, 3.786]], "C": [[1.879, 1.526, 5.671], [6.984, 3.204, 0.468], [3.458, 2.316, 7.192], [1.56, 2.859, 5.808], [4.015, 1.12, 4.049], [0.312, 3.003, 0.053], [0.74, 6.938, 7.214], [5.836, 3.459, 7.447], [3.411, 4.531, 5.884], [0.92, 1.465, 2.227], [1.603, 7.884, 6.562], [2.456, 1.641, 2.161], [0.907, 6.926, 4.433], [8.462, 5.818, 8.97], [7.81, 5.665, 7.535], [0.514, 6.871, 8.694], [8.846, 6.133, 6.594], [3.926, 5.6, 6.874], [4.407, 7.031, 6.498], [9.067, 1.762, 8.301], [6.707, 2.489, 8.242], [0.489, 0.456, 8.748], [4.767, 3.762, 8.83], [2.023, 4.356, 7.929], [2.788, 1.155, 6.722], [7.693, 0.012, 5.253], [1.633, 3.76, 0.184], [6.422, 8.208, 2.037], [4.978, 0.572, 4.866], [3.032, 0.582, 3.142], [3.451, 2.858, 2.373], [5.723, 1.333, 5.844], [8.921, 4.529, 4.271], [2.56, 3.518, 6.76], [6.574, 4.886, 5.211], [7.074, 1.075, 6.095], [0.403, 1.139, 3.613], [5.639, 3.654, 0.984], [7.153, 8.187, 8.441], [7.846, 8.527, 2.485], [4.125, 8.079, 7.563], [7.039, 5.473, 2.485], [2.02, 0.443, 8.663], [1.435, 8.073, 5.193], [4.314, 3.526, 5.126]], "H": [[5.252, 8.608, 4.681], [1.366, 4.629, 0.784], [3.387, 5.976, 1.072], [0.316, 7.252, 3.57], [8.578, 8.717, 5.78], [6.09, 5.864, 0.368], [6.167, 1.573, 8.453], [5.683, 8.845, 2.535], [7.431, 1.279, 1.043], [6.826, 9.011, 7.784], [1.126, 4.84, 7.543], [7.567, 2.888, 3.998], [8.337, 9.002, 1.609], [0.234, 3.609, 2.238], [2.723, 5.032, 5.197], [3.937, 7.317, 5.553], [0.17, 5.734, 1.964], [0.235, 2.086, 4.148], [4.915, 0.447, 0.315], [6.978, 8.265, 5.241], [4.827, 8.881, 7.313], [8.894, 3.698, 7.294], [8.408, 7.585, 2.462]], "N": [[8.281, 3.389, 6.528], [1.696, 8.103, 1.611], [5.878, 7.044, 6.361], [4.435, 5.151, 2.629], [6.58, 2.79, 3.79], [3.141, 7.075, 3.301], [2.015, 4.929, 3.011], [7.514, 2.187, 1.516], [5.573, 6.148, 8.607], [4.455, 1.329, 0.556], [5.541, 6.906, 3.966], [3.126, 6.494, 0.223]]}}, "run_times": ["melt and quenches on learned NEPs in LAMMPS, and an anneal on PET-MAD-S 1.6, 6 runs (114 to 118 atoms): 7,515 to 8,901 s each on 4 vCPUs (AMD EPYC).", "r²SCAN+rVV10 relaxation in VASP, 6 runs (114 to 118 atoms): 418 to 901 s each on 16 vCPUs (AMD EPYC, Intel Xeon).", "r²SCAN response to a field in VASP, 3 runs (114 to 115 atoms): 490 to 1,019 s each on 16 vCPUs (AMD EPYC, Intel Xeon).", "r²SCAN+rVV10 force constants in VASP, 2 runs (115 atoms): 610 to 968 s each on 16 vCPUs (AMD EPYC).", "r²SCAN+rVV10 elastic constants in VASP, 6 runs (114 to 118 atoms): 535 to 1,323 s each on 16 vCPUs (AMD EPYC, Intel Xeon).", "HSE06 levels in VASP, 4 runs (114 to 115 atoms): 49 to 70 s each on 16 vCPUs (AMD EPYC).", "r²SCAN optical spectrum in VASP, 4 runs (114 to 115 atoms): 199 to 847 s each on 16 vCPUs (AMD EPYC).", "r²SCAN+rVV10 force constants in VASP, with no result: 479 s on 16 vCPUs (AMD EPYC).", "r²SCAN response to a field in VASP, with no result: 2,441 s on 16 vCPUs (AMD EPYC)."]}